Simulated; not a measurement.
{"formula": "Y6FeSe2", "space_group": "P-62m", "property": "magnetic ground state among collinear orders", "method": {"name": "r²SCAN", "program": "dft", "known_error": "On metals of V to Ni other than oxides and halides in our tests, it told rightly whether a magnet has a net moment or is an antiferromagnet in 82 of 96, made strong magnets' net moments 14% too large on average, and gave moments to 13 of 22 that have no magnetic order. Its competing phases and elements may have used any of our builds. Put on one zero, their energies agreed within 0.13 meV per atom in nine of ten, but about one magnetic run in fifty ended in another state."}, "notes": ["The moments are spins alone, and a site's is that within a sphere whose radius is about 0.4 of its atom's shortest bond.", "A label such as Y1 counts that element's sites, in the structure's order.", "Moments that are too large can reverse the polarisation's sign, as they do in iron.", "In our tests r²SCAN made most magnetic metals' net moments too large, a few by over half. A weak moment can be several times too large, and even a large one may not be real."], "caution": "Some of these results are doubtful; see the notes after them.", "values": {"magnetic_order": "ferromagnetic", "kind_of_order_is_decided_in_this_method": true, "net_moment_μB_per_formula_unit": 0.98, "magnetisation_T": 0.05, "site_moments_μB": {"Y1": -0.04, "Y2": -0.15, "Fe": 2.52}, "spin_polarisation_at_fermi_level_percent": -20, "list_of_orders": [{"order": "parallel spins", "energy_meV_per_magnetic_atom": 0}, {"order": "spins opposed in none of the Fe–Fe pairs at 4.00 Å and 1/3 at 8.07 Å", "energy_meV_per_magnetic_atom": 34}, {"order": "spins opposed in none of the Fe–Fe pairs at 4.00 Å and 2/3 at 8.07 Å", "energy_meV_per_magnetic_atom": 54}, {"order": "spins opposed in all of the Fe–Fe pairs at 4.00 Å and none at 8.07 Å", "energy_meV_per_magnetic_atom": 123}]}, "structure": {"cell": {"a": 8.066, "c": 4.002}, "sites": [["Y", "3f", 0.4061, 0, 0], ["Y", "3g", 0.756, 0, 0.5], ["Fe", "1a", 0, 0, 0], ["Se", "2d", "1/3", "2/3", 0.5]], "relaxed_in": "r²SCAN", "starting_structure": "a calculated one from the Open Quantum Materials Database"}, "ground_state": {"method": "r²SCAN", "program": "dft", "energy_above_hull_meV_per_atom": 153}, "notes_on_the_results": {"notes": ["By their coarse meshes of k-points, the list's energies can be several meV off.", "The polarisation is averaged over about 0.1 eV, and is negative since it favours the minority spin.", "This is the lowest state found from six collinear starts. The list's distances and energies, per Fe, are from rougher runs with fewer k-points, on the structure relaxed from parallel spins. With the two compared states relaxed and with the full k-points, the best other state of short period (spins opposed in none of the pairs at 4.00 Å and 2/3 at 8.07 Å) lies 53 meV per Fe higher. An order that turns over less often, as with two layers up and two down, or unevenly, as with one spin in four, lies closer to parallel spins, at +34 meV per Fe in the rougher runs, but isn't counted as the best other state. The list leaves out further states, from +138 up."]}}